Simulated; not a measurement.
{"film": "amorphous In–Zn oxide (In:Zn = 1:1)", "defect": "one added H", "method": "Plane-wave PAW DFT in VASP 6.6.1, with the potentials In_d, Ga_d_GW, Zn, O and H, at 450 eV, in a periodic amorphous cell of about 72 metal atoms, made self-consistent at the one k-point (¼, ¼, ¼). Each run begins with a rough one in PBEsol, which in a charged cell gives a BRMIX warning, as it starts from neutral atoms. Every run is a single point at a structure that r²SCAN relaxed in our DFT code, in a cell that a learned potential had quenched. A defect's structure is a minimum from a search about one site. It needn't be the lowest there, nor its charge the stable one. The cell has one defect for about 100 O, and a uniform background cancels any charge. Its O are matched to the perfect film's by the least movement, which also names any vacant site, and a distance from the defect is from the nearest of that site and its H. The O K edge is the absorption of X-rays by one O's 1s electron, in the dipole approximation, as the mean of three polarisations. The cell is made self-consistent, without spin, with a whole 1s electron or half of one taken from that O and from the cell, in the meta-GGA r²SCAN or LAK. With that density held, the empty levels are found at four special k-points. A line's energy is its level, plus the cost in total energy of the whole hole in the same functional, plus one constant for each method, which puts crystalline ZnO's highest peak at 537.6 eV, the median of seven published spectra, which span 1.1 eV. Lines are Gaussians, 1 eV wide at half height, and there are no vibrations or excitations of a second electron. Everything is for 528 to 548 eV. The edge is where the cross-section first reaches 0.25 Mb, the mean energy is weighted by it, and a peak is a maximum that stands out by 3% of the highest. An initial-state shift is the depth of r²SCAN's 1s level with no hole, less the mean in the perfect cell. For that, the levels of the half of the atoms that lie furthest from the defect are aligned with the perfect cell's. The O is the hydroxyl's, or at a vacancy the one within 4 Å whose level the vacancy changes most, up or down. It's compared with the O at the same site of the perfect film. A film's spectrum would be the mean over all its O. The initial-state shifts aren't corrected for the charged defect's periodic images or background. In, Ga and Zn count as bonded to O within 2.65, 2.35 and 2.5 Å, and to H within 2.45, 2.2 and 2.25, and H to O within 1.3. Sites with no such form, which can be most of them, give no value. Two sites that lead to one form count once, and a quantity is over those that have it in all its methods.", "film's_making": "The film is modelled by 7 cubic, periodic and stoichiometric cells of 162 atoms, with no surface and no hydrogen of their own. A learned potential cooled each from a melt, at 10 K/ps from 1,900 to 700 K, at no pressure. 5 more of this film's cells were dropped for beginning to crystallise. r²SCAN relaxed the cells to zero pressure, though a cube keeps a shear stress of about 1 GPa, and aged them: it put a vacancy (neutral, and +2) or a proton at each O, or a hydride beside each metal atom, relaxed, undid that and relaxed again, and kept any form that was over 0.04 eV lower with no O–O or metal–metal bond. A wider search can still find lower ones. A sputtered or ALD film isn't made so, and its structure may differ.", "known_errors": "At three sites in r²SCAN with a whole hole, a 3×3×3 mesh in place of the four k-points changed the cross-section by 1% on average, and moved the edge and peaks by at most 0.1 eV, though a faint peak can come or go. No larger cell was tried, and no second code has repeated a spectrum.", "lab_check": "Six measured peaks of crystalline β-Ga₂O₃, In₂O₃ and Mg(OH)₂ were compared with our nearest ones. On the scale that we had fixed beforehand, from the highest peaks of ZnO and MgO, r²SCAN's with a whole hole were 1.0 eV off on average, or 30% of the peaks' spacing, which misses our bar of 15%. That matched different peaks of MgO, so after seeing the spectra we set the scale here on ZnO alone. On it the miss is 0.5 eV (15%) with a whole hole in either functional, which is no fresh test. Half a hole does as well on the oxides, but gives no separate first peak in the hydroxide. The heights weren't checked, and we found no measured spectrum of a film like these or of a defect.", "summary_of": "O K edges", "density_g/cm³": 6.32, "cells": 7, "the change from the perfect film in the edge of a hydroxyl's O at charge +1, in eV": {"values": 28, "how_many_of_those_are_of_a_form_that": {"leaves a lasting rearrangement of the film": 11, "relaxes to another structure in HSE06": 1, "lies over another that a wider search found at its site": 1}, "mean": {"r²SCAN, whole hole": 1.83, "r²SCAN, half a hole": 2.0, "LAK, whole hole": 1.94}, "standard_deviation": {"r²SCAN, whole hole": 0.31, "r²SCAN, half a hole": 0.36, "LAK, whole hole": 0.31}, "least": {"r²SCAN, whole hole": 0.91, "r²SCAN, half a hole": 1.0, "LAK, whole hole": 1.03}, "most": {"r²SCAN, whole hole": 2.27, "r²SCAN, half a hole": 2.74, "LAK, whole hole": 2.38}, "mean_by_the_atom's_neighbours,_or_for_a_hydroxyl's_H_by_its_O's": {"In2Zn (9 values)": {"r²SCAN, whole hole": 1.74, "r²SCAN, half a hole": 1.91, "LAK, whole hole": 1.87}, "In3 (8 values)": {"r²SCAN, whole hole": 1.89, "r²SCAN, half a hole": 1.97, "LAK, whole hole": 2.02}, "InZn2 (6 values)": {"r²SCAN, whole hole": 1.94, "r²SCAN, half a hole": 2.16, "LAK, whole hole": 2.02}, "Zn3 (4 values)": {"r²SCAN, whole hole": 1.72, "r²SCAN, half a hole": 2.0, "LAK, whole hole": 1.8}}}, "the change from the perfect film in the mean energy of a hydroxyl's O at charge +1, in eV": {"values": 28, "how_many_of_those_are_of_a_form_that": {"leaves a lasting rearrangement of the film": 11, "relaxes to another structure in HSE06": 1, "lies over another that a wider search found at its site": 1}, "mean": {"r²SCAN, whole hole": 1.03, "r²SCAN, half a hole": 1.48, "LAK, whole hole": 1.06}, "standard_deviation": {"r²SCAN, whole hole": 0.24, "r²SCAN, half a hole": 0.24, "LAK, whole hole": 0.24}, "least": {"r²SCAN, whole hole": 0.72, "r²SCAN, half a hole": 1.1, "LAK, whole hole": 0.74}, "most": {"r²SCAN, whole hole": 1.65, "r²SCAN, half a hole": 2.1, "LAK, whole hole": 1.67}, "mean_by_the_atom's_neighbours,_or_for_a_hydroxyl's_H_by_its_O's": {"In2Zn (9 values)": {"r²SCAN, whole hole": 1.02, "r²SCAN, half a hole": 1.44, "LAK, whole hole": 1.06}, "In3 (8 values)": {"r²SCAN, whole hole": 1.17, "r²SCAN, half a hole": 1.63, "LAK, whole hole": 1.19}, "InZn2 (6 values)": {"r²SCAN, whole hole": 0.97, "r²SCAN, half a hole": 1.45, "LAK, whole hole": 1.01}, "Zn3 (4 values)": {"r²SCAN, whole hole": 0.9, "r²SCAN, half a hole": 1.37, "LAK, whole hole": 0.95}}}, "the edge of a hydroxyl's O at charge +1, in eV": {"values": 28, "how_many_of_those_are_of_a_form_that": {"leaves a lasting rearrangement of the film": 11, "relaxes to another structure in HSE06": 1, "lies over another that a wider search found at its site": 1}, "mean": {"r²SCAN, whole hole": 533.16, "r²SCAN, half a hole": 533.15, "LAK, whole hole": 533.21}, "standard_deviation": {"r²SCAN, whole hole": 0.42, "r²SCAN, half a hole": 0.52, "LAK, whole hole": 0.4}, "least": {"r²SCAN, whole hole": 532.3, "r²SCAN, half a hole": 532.12, "LAK, whole hole": 532.38}, "most": {"r²SCAN, whole hole": 533.9, "r²SCAN, half a hole": 533.95, "LAK, whole hole": 533.94}, "mean_by_the_atom's_neighbours,_or_for_a_hydroxyl's_H_by_its_O's": {"In2Zn (9 values)": {"r²SCAN, whole hole": 533.07, "r²SCAN, half a hole": 533.02, "LAK, whole hole": 533.15}, "In3 (8 values)": {"r²SCAN, whole hole": 532.86, "r²SCAN, half a hole": 532.78, "LAK, whole hole": 532.92}, "InZn2 (6 values)": {"r²SCAN, whole hole": 533.49, "r²SCAN, half a hole": 533.54, "LAK, whole hole": 533.5}, "Zn3 (4 values)": {"r²SCAN, whole hole": 533.48, "r²SCAN, half a hole": 533.59, "LAK, whole hole": 533.48}}}, "the mean energy of a hydroxyl's O at charge +1, in eV": {"values": 28, "how_many_of_those_are_of_a_form_that": {"leaves a lasting rearrangement of the film": 11, "relaxes to another structure in HSE06": 1, "lies over another that a wider search found at its site": 1}, "mean": {"r²SCAN, whole hole": 539.33, "r²SCAN, half a hole": 539.91, "LAK, whole hole": 539.34}, "standard_deviation": {"r²SCAN, whole hole": 0.23, "r²SCAN, half a hole": 0.24, "LAK, whole hole": 0.24}, "least": {"r²SCAN, whole hole": 538.77, "r²SCAN, half a hole": 539.21, "LAK, whole hole": 538.74}, "most": {"r²SCAN, whole hole": 539.68, "r²SCAN, half a hole": 540.3, "LAK, whole hole": 539.71}, "mean_by_the_atom's_neighbours,_or_for_a_hydroxyl's_H_by_its_O's": {"In2Zn (9 values)": {"r²SCAN, whole hole": 539.32, "r²SCAN, half a hole": 539.88, "LAK, whole hole": 539.33}, "In3 (8 values)": {"r²SCAN, whole hole": 539.31, "r²SCAN, half a hole": 539.82, "LAK, whole hole": 539.32}, "InZn2 (6 values)": {"r²SCAN, whole hole": 539.4, "r²SCAN, half a hole": 540.05, "LAK, whole hole": 539.39}, "Zn3 (4 values)": {"r²SCAN, whole hole": 539.39, "r²SCAN, half a hole": 540.04, "LAK, whole hole": 539.38}}}}